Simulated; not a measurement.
{"formula": "AcCrTeO6", "space_group": "P312", "property": "refractive index and optical absorption", "method": {"name": "r²SCAN+U by independent particles, moved to HSE06's gap, without excitons, local fields, phonons or spin–orbit coupling", "program": "dft", "known_error": "We have no test on magnets, and in our tests on 54 other crystals with direct gaps over 1.2 eV, it missed the refractive index measured below the gap by 3% on average."}, "notes": ["In a magnet one shift for all transitions is crude, and those within an ion's own shell, which colour many such crystals, are missing. If p, d or f levels of Te form a band edge, spin–orbit coupling mixes them, which can brighten a weak or forbidden transition, though not one that parity forbids, and can shrink the spread between polarisations.", "The onsets share the error of HSE06's gap. In our tests on 44 magnetic insulators of 3d metals, HSE06 missed the measured gap, mostly an edge of absorption, by 0.7 eV on average, and was usually too wide.", "The remaining notes are on the crystal's structure and ground state.", "In our tests on oxides, the gap in r²SCAN with a U missed measured ones by 0.5 eV on average, and was about as often too wide as too narrow.", "r²SCAN+U can choose the wrong magnetic order, or give one to a crystal that really has none."], "caution": "Some of these results are doubtful; see the notes after them.", "values": {"refractive_index_at_long_wavelengths": 1.91, "electronic_permittivity": 3.64, "refractive_index_at_589_nm": 1.94, "refractive_index_at_589_nm_by_polarisation": {"across c": 1.96, "along c": 1.9}, "birefringence_at_long_wavelengths": 0.05, "birefringence_at_589_nm": 0.057, "abbe_number": 41, "onset_of_direct_absorption_at_1_per_μm_eV": 4.64, "onset_above_band_gap_eV": 0.54, "onset_of_direct_absorption_at_10_per_μm_eV": 5.31, "direct_absorption_at_589_nm_per_μm": 0, "efficiency_of_an_ideal_solar_cell_0.5_μm_thick_by_direct_absorption_percent": 0.0}, "structure": {"cell": {"a": 5.202, "c": 5.389}, "sites": [["Cr", "1a", 0, 0, 0], ["Ac", "1d", "1/3", "2/3", 0.5], ["Te", "1e", "2/3", "1/3", 0], ["O", "6l", 0.3423, 0.0478, 0.798]], "relaxed_in": "r²SCAN+U (U = 1 eV on Cr)", "starting_structure": "a calculated one from the Alexandria database"}, "ground_state": {"method": "r²SCAN+U", "program": "dft", "energy_above_hull_meV_per_atom": 0, "magnetic_order": "antiferromagnetic"}, "notes_on_the_results": {"notes": ["Every transition is moved up by 1.27 eV, which makes the least direct gap 4.17 eV, as in HSE06. The band gap in HSE06 is 4.10 eV, and without phonons nothing is absorbed between the two.", "The transition across r²SCAN+U's least direct gap is weak: its Kane energy 2|p|²/m is 0.02 eV, as a mean over polarisations (0.02 across c and 0.00 along c). The first transition at that point whose mean Kane energy is 1 eV or more lies 1.82 eV higher.", "Direct absorption that is under 1 per μm, but can still matter in a thick piece, begins at the least direct gap of 4.17 eV.", "Some polarisation reaches 1 per μm at 4.54 eV, and at 4.82 eV all of them do, a spread of 0.28 eV. By axis, it is first reached at 4.55 eV across c and 4.80 eV along c.", "Up to 11 eV, the mean ε₂, smoothed by 0.1 eV, has peaks of 0.76 at 5.3 eV, 4.4 at 6.8 eV and 4.7 at 8.1 eV.", "The order of its spins splits polarisations that the given structure makes alike, so the spread of the onsets is unsure, and the birefringence may owe something to that order."]}, "run_times": {"this_property": ["HSE06 single point (18 atoms, 32 k-points, spin-polarised): 87 s on 16 vCPUs (Intel Xeon).", "r²SCAN+U single point with independent-particle optics, 2 runs (18 atoms, 168 k-points, spin-polarised): 2.1 min (1 k-point for the optics, 63 empty bands) and 44 min (89 empty bands, k·p interpolation between the k-points) on 16 vCPUs (Intel Xeon).", "Together these used 13 vCPU-hours."]}}